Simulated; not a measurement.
{"series": "Crystals in Pnma with 4 Ge, 4 Rh and 4 X in the primitive cell: Hall coefficients", "what_changes": "the element X, and at times its site or the structure's type", "about": "These values are gathered from the members' own records, and the series may have further members that aren't given here. A pair of members is compared in the methods that have both. The methods disagree on it if two put it in opposite orders, each by more than any stated margin, and it's otherwise too close to tell if one is within that margin. Signs are counted likewise. A percentage is null where the mean size is within the margin. Agreement between methods doesn't show that they're right.", "quantities": [{"quantity": "the mean weak-field Hall coefficient at 295 K, for equal mean free paths, in 1e-10 m³/C", "methods_and_checks": ["Plane-wave PAW DFT, on perfect crystals at zero pressure, some of which may really be disordered, or stable only at another pressure or temperature. The main method is r²SCAN. Every method takes the main one's 0 K lattice. The transport is semiclassical, and the scattering isn't calculated: all states are assumed to have equal paths. The mean is a third of the Hall tensor's trace, and is negative for electrons. Our Hall coefficients missed their lab check, which was fixed beforehand for equal paths. In 15 nonmagnetic compounds at room temperature, two of them silicides and none an aluminide, the main method's differed from the measured ones by a median 59%, with one sign wrong, and 5 of 14 elements' signs were wrong too. For equal times the compounds' differed by 57%, with no sign wrong. With the phonons' own scattering they differed by 39%, with no sign wrong, in the 14 that gave a value. Most of the measurements are of films or were read off figures, and three doubtful ones were left out. Other studies of three of our worst misses, which we looked for only afterwards, differ from those used by up to tenfold and lie nearer to ours, so these figures may overstate our errors up to twofold."], "members": [{"member": "ScRhGe (Pnma)", "note": "The mean Hall coefficient's sign depends on the scattering: r²SCAN's for equal paths is the opposite of that for equal times, and so may be wrong. In r²SCAN its bands' parts of the mean Hall coefficient for equal paths nearly cancel, so unequal scattering could change even its sign.", "r²SCAN": -0.11, "PBEsol": -0.018, "LAK": -0.28, "HSE06": -1.38, "r²SCAN with spin–orbit coupling": -0.09}, {"member": "YRhGe (Pnma)", "note": "In HSE06 the program warned of a possible lower state, with a gap or unpaired spins, though true metals can get that warning too. None was searched for. In r²SCAN its bands' parts of the mean Hall coefficient for equal paths nearly cancel, so unequal scattering could change even its sign.", "r²SCAN": 0.316, "PBEsol": 0.486, "LAK": 0.347, "HSE06": 0.021, "r²SCAN with spin–orbit coupling": 0.437}, {"member": "ZrRhGe (Pnma)", "note": "In HSE06 the program warned of a possible lower state, with a gap or unpaired spins, though true metals can get that warning too. None was searched for. In r²SCAN its bands' parts of the mean Hall coefficient for equal paths nearly cancel, so unequal scattering could change even its sign.", "r²SCAN": 0.797, "PBEsol": 0.92, "LAK": 0.655, "HSE06": 0.475, "r²SCAN with spin–orbit coupling": 0.853}, {"member": "LuRhGe (Pnma)", "note": "In r²SCAN its bands' parts of the mean Hall coefficient for equal paths nearly cancel, so unequal scattering could change even its sign.", "r²SCAN": 0.107, "PBEsol": 0.246, "LAK": 0.069, "HSE06": -0.104, "r²SCAN with spin–orbit coupling": 0.197}, {"member": "HfRhGe (Pnma)", "note": "In HSE06 the program warned of a possible lower state, with a gap or unpaired spins, though true metals can get that warning too. None was searched for. In r²SCAN its bands' parts of the mean Hall coefficient for equal paths nearly cancel, so unequal scattering could change even its sign.", "r²SCAN": 0.792, "PBEsol": 0.861, "LAK": 0.751, "HSE06": 0.618, "r²SCAN with spin–orbit coupling": 0.818}, {"member": "TaRhGe (Pnma)", "note": "The mean Hall coefficient's sign depends on the scattering: r²SCAN's for equal paths is the opposite of that for equal times, and so may be wrong. In r²SCAN its bands' parts of the mean Hall coefficient for equal paths nearly cancel, so unequal scattering could change even its sign.", "r²SCAN": 13.8, "PBEsol": 12.1, "LAK": 15.2, "HSE06": 16.2, "r²SCAN with spin–orbit coupling": 13.0}], "agreement": {"margin": 0.05, "all methods": {"on_each_member's_sign": {"agree": 3, "disagree": 1, "too_close_to_tell": 2}, "on_each_pair's_order": {"agree": 14, "disagree": 1}}, "PBEsol against r²SCAN": {"on_each_member's_sign": {"agree": 5, "disagree": 0, "too_close_to_tell": 1}, "on_each_pair's_order": {"agree": 14, "disagree": 0, "too_close_to_tell": 1}, "mean_difference": -0.185, "mean_absolute_difference_as_percent_of_the_mean_size": 14.4, "mean_absolute_difference_in_changes_between_members_as_percent_of_their_mean_size": 13.3}, "LAK against r²SCAN": {"on_each_member's_sign": {"agree": 6, "disagree": 0}, "on_each_pair's_order": {"agree": 14, "disagree": 0, "too_close_to_tell": 1}, "mean_difference": 0.173, "mean_absolute_difference_as_percent_of_the_mean_size": 11.4, "mean_absolute_difference_in_changes_between_members_as_percent_of_their_mean_size": 11.6}, "HSE06 against r²SCAN": {"on_each_member's_sign": {"agree": 4, "disagree": 1, "too_close_to_tell": 1}, "on_each_pair's_order": {"agree": 14, "disagree": 0, "too_close_to_tell": 1}, "mean_difference": 0.0213, "mean_absolute_difference_as_percent_of_the_mean_size": 29.3, "mean_absolute_difference_in_changes_between_members_as_percent_of_their_mean_size": 26.2}, "r²SCAN with spin–orbit coupling against r²SCAN": {"on_each_member's_sign": {"agree": 6, "disagree": 0}, "on_each_pair's_order": {"agree": 14, "disagree": 0, "too_close_to_tell": 1}, "mean_difference": -0.0812, "mean_absolute_difference_as_percent_of_the_mean_size": 7.0, "mean_absolute_difference_in_changes_between_members_as_percent_of_their_mean_size": 6.7}}}, {"quantity": "the mean weak-field Hall coefficient at 295 K, for equal relaxation times, in 1e-10 m³/C", "methods_and_checks": ["Plane-wave PAW DFT, on perfect crystals at zero pressure, some of which may really be disordered, or stable only at another pressure or temperature. The main method is r²SCAN. Every method takes the main one's 0 K lattice. The transport is semiclassical, and the scattering isn't calculated: all states are assumed to have equal times. The mean is a third of the Hall tensor's trace, and is negative for electrons. Our Hall coefficients missed their lab check, which was fixed beforehand for equal paths. In 15 nonmagnetic compounds at room temperature, two of them silicides and none an aluminide, the main method's differed from the measured ones by a median 59%, with one sign wrong, and 5 of 14 elements' signs were wrong too. For equal times the compounds' differed by 57%, with no sign wrong. With the phonons' own scattering they differed by 39%, with no sign wrong, in the 14 that gave a value. Most of the measurements are of films or were read off figures, and three doubtful ones were left out. Other studies of three of our worst misses, which we looked for only afterwards, differ from those used by up to tenfold and lie nearer to ours, so these figures may overstate our errors up to twofold."], "members": [{"member": "ScRhGe (Pnma)", "note": "The mean Hall coefficient's sign depends on the scattering: r²SCAN's for equal paths is the opposite of that for equal times, and so may be wrong. In r²SCAN its bands' parts of the mean Hall coefficient for equal paths nearly cancel, so unequal scattering could change even its sign.", "r²SCAN": 1.19, "PBEsol": 0.65, "LAK": 1.21, "HSE06": 3.39, "r²SCAN with spin–orbit coupling": 1.31}, {"member": "YRhGe (Pnma)", "note": "In HSE06 the program warned of a possible lower state, with a gap or unpaired spins, though true metals can get that warning too. None was searched for. In r²SCAN its bands' parts of the mean Hall coefficient for equal paths nearly cancel, so unequal scattering could change even its sign.", "r²SCAN": 0.661, "PBEsol": 0.306, "LAK": 0.775, "HSE06": 1.31, "r²SCAN with spin–orbit coupling": 0.789}, {"member": "ZrRhGe (Pnma)", "note": "In HSE06 the program warned of a possible lower state, with a gap or unpaired spins, though true metals can get that warning too. None was searched for. In r²SCAN its bands' parts of the mean Hall coefficient for equal paths nearly cancel, so unequal scattering could change even its sign.", "r²SCAN": 1.05, "PBEsol": 1.16, "LAK": 0.993, "HSE06": 0.72, "r²SCAN with spin–orbit coupling": 0.974}, {"member": "LuRhGe (Pnma)", "note": "In r²SCAN its bands' parts of the mean Hall coefficient for equal paths nearly cancel, so unequal scattering could change even its sign.", "r²SCAN": 0.916, "PBEsol": 0.516, "LAK": 1.03, "HSE06": 2.01, "r²SCAN with spin–orbit coupling": 0.93}, {"member": "HfRhGe (Pnma)", "note": "In HSE06 the program warned of a possible lower state, with a gap or unpaired spins, though true metals can get that warning too. None was searched for. In r²SCAN its bands' parts of the mean Hall coefficient for equal paths nearly cancel, so unequal scattering could change even its sign.", "r²SCAN": 1.41, "PBEsol": 1.49, "LAK": 1.39, "HSE06": 1.02, "r²SCAN with spin–orbit coupling": 1.08}, {"member": "TaRhGe (Pnma)", "note": "The mean Hall coefficient's sign depends on the scattering: r²SCAN's for equal paths is the opposite of that for equal times, and so may be wrong. In r²SCAN its bands' parts of the mean Hall coefficient for equal paths nearly cancel, so unequal scattering could change even its sign.", "r²SCAN": -16.3, "PBEsol": -12.9, "LAK": -18.0, "HSE06": -21.2, "r²SCAN with spin–orbit coupling": -18.8}], "agreement": {"margin": 0.05, "all methods": {"on_each_member's_sign": {"agree": 6, "disagree": 0}, "on_each_pair's_order": {"agree": 9, "disagree": 6}}, "PBEsol against r²SCAN": {"on_each_member's_sign": {"agree": 6, "disagree": 0}, "on_each_pair's_order": {"agree": 14, "disagree": 1}, "mean_difference": 0.383, "mean_absolute_difference_as_percent_of_the_mean_size": 22.7, "mean_absolute_difference_in_changes_between_members_as_percent_of_their_mean_size": 24.0}, "LAK against r²SCAN": {"on_each_member's_sign": {"agree": 6, "disagree": 0}, "on_each_pair's_order": {"agree": 14, "disagree": 0, "too_close_to_tell": 1}, "mean_difference": -0.255, "mean_absolute_difference_as_percent_of_the_mean_size": 9.4, "mean_absolute_difference_in_changes_between_members_as_percent_of_their_mean_size": 10.7}, "HSE06 against r²SCAN": {"on_each_member's_sign": {"agree": 6, "disagree": 0}, "on_each_pair's_order": {"agree": 10, "disagree": 5}, "mean_difference": -0.279, "mean_absolute_difference_as_percent_of_the_mean_size": 44.4, "mean_absolute_difference_in_changes_between_members_as_percent_of_their_mean_size": 45.3}, "r²SCAN with spin–orbit coupling against r²SCAN": {"on_each_member's_sign": {"agree": 6, "disagree": 0}, "on_each_pair's_order": {"agree": 13, "disagree": 1, "too_close_to_tell": 1}, "mean_difference": -0.441, "mean_absolute_difference_as_percent_of_the_mean_size": 14.7, "mean_absolute_difference_in_changes_between_members_as_percent_of_their_mean_size": 16.2}}}, {"quantity": "the transverse magnetoresistance at 295 K, in 10 T and for a path of 10 nm, in %", "methods_and_checks": ["Plane-wave PAW DFT, on perfect crystals at zero pressure, some of which may really be disordered, or stable only at another pressure or temperature. The main method is r²SCAN. Every method takes the main one's 0 K lattice. The transport is semiclassical, and the scattering isn't calculated: all states are assumed to have equal paths. It's a mean over three axes at right angles, and has no lab check."], "members": [{"member": "ScRhGe (Pnma)", "r²SCAN": 0.73, "PBEsol": 0.77, "LAK": 0.75, "HSE06": 0.84, "r²SCAN with spin–orbit coupling": 0.96}, {"member": "YRhGe (Pnma)", "note": "In HSE06 the program warned of a possible lower state, with a gap or unpaired spins, though true metals can get that warning too. None was searched for.", "r²SCAN": 0.67, "PBEsol": 0.75, "LAK": 0.63, "HSE06": 0.6, "r²SCAN with spin–orbit coupling": 1.2}, {"member": "ZrRhGe (Pnma)", "note": "In HSE06 the program warned of a possible lower state, with a gap or unpaired spins, though true metals can get that warning too. None was searched for.", "r²SCAN": 1.1, "PBEsol": 1.1, "LAK": 0.98, "HSE06": 0.79, "r²SCAN with spin–orbit coupling": 1.8}, {"member": "LuRhGe (Pnma)", "r²SCAN": 0.77, "PBEsol": 0.77, "LAK": 0.78, "HSE06": 0.82, "r²SCAN with spin–orbit coupling": 1.0}, {"member": "HfRhGe (Pnma)", "note": "In HSE06 the program warned of a possible lower state, with a gap or unpaired spins, though true metals can get that warning too. None was searched for.", "r²SCAN": 1.2, "PBEsol": 1.3, "LAK": 1.2, "HSE06": 1.1, "r²SCAN with spin–orbit coupling": 1.5}, {"member": "TaRhGe (Pnma)", "r²SCAN": 3.3, "PBEsol": 3.2, "LAK": 3.3, "HSE06": 3.3, "r²SCAN with spin–orbit coupling": 3.5}], "agreement": {"margin": 0.01, "all methods": {"on_each_member's_sign": {"agree": 6, "disagree": 0}, "on_each_pair's_order": {"agree": 9, "disagree": 6}}, "PBEsol against r²SCAN": {"on_each_member's_sign": {"agree": 6, "disagree": 0}, "on_each_pair's_order": {"agree": 14, "disagree": 0, "too_close_to_tell": 1}, "mean_difference": 0.02, "mean_absolute_difference_as_percent_of_the_mean_size": 4.1, "mean_absolute_difference_in_changes_between_members_as_percent_of_their_mean_size": 8.6}, "LAK against r²SCAN": {"on_each_member's_sign": {"agree": 6, "disagree": 0}, "on_each_pair's_order": {"agree": 15, "disagree": 0}, "mean_difference": -0.0217, "mean_absolute_difference_as_percent_of_the_mean_size": 2.4, "mean_absolute_difference_in_changes_between_members_as_percent_of_their_mean_size": 5.7}, "HSE06 against r²SCAN": {"on_each_member's_sign": {"agree": 6, "disagree": 0}, "on_each_pair's_order": {"agree": 12, "disagree": 3}, "mean_difference": -0.0533, "mean_absolute_difference_as_percent_of_the_mean_size": 8.2, "mean_absolute_difference_in_changes_between_members_as_percent_of_their_mean_size": 17.6}, "r²SCAN with spin–orbit coupling against r²SCAN": {"on_each_member's_sign": {"agree": 6, "disagree": 0}, "on_each_pair's_order": {"agree": 12, "disagree": 3}, "mean_difference": 0.365, "mean_absolute_difference_as_percent_of_the_mean_size": 28.2, "mean_absolute_difference_in_changes_between_members_as_percent_of_their_mean_size": 23.3}}}]}